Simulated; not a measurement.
{"formula": "Zr2TiAgO", "space_group": "P4/mmm", "property": "electric field gradients and quadrupole couplings", "method": {"name": "r²SCAN", "program": "dft", "known_error": "In our tests on 74 crystals, none a known magnet or with a U, 83 quadrupole couplings lay typically 10% from the measured ones, but small ones can be far off, and in four salts with nearly degenerate d orbitals Fe's Mössbauer splittings were mostly 1.6 to 3 times too large."}, "notes": ["The gradients are for atoms at rest. Vzz is the tensor's principal value of largest size. A coupling is the size of eQVzz/h, for the isotope's tabulated quadrupole moment Q (Stone, IAEA, INDC(NDS)-0833, 2021).", "The gradients are those of the magnetic state, whose order, uneven filling of the orbitals or slight distortion can give a site a gradient or an asymmetry that the structure's symmetry forbids. Where it makes a site's atoms differ, the largest is given. An NQR line leaves out the hyperfine field of that order, which would split it.", "The remaining notes are on the crystal's structure and ground state.", "r²SCAN can give a metal moments that are too large, or that the real one lacks, and can choose the wrong order."], "caution": "Some of these results are doubtful; see the notes after them.", "values": {"sites": {"Zr": {"Vzz_1e21_V_per_m2": -0.68, "asymmetry": 0.73, "isotope": "91Zr", "quadrupole_coupling_size_MHz": 2.89, "highest_NQR_line_MHz": 0.8}, "Ti": {"Vzz_1e21_V_per_m2": -3.43, "asymmetry": 0.0, "Vzz_axis": "along c (towards a neighbouring O)", "isotope": "49Ti", "quadrupole_coupling_size_MHz": 20.5, "highest_NQR_line_MHz": 4.39}, "Ag": {"Vzz_1e21_V_per_m2": -2.17, "asymmetry": 0.0}, "O": {"Vzz_1e21_V_per_m2": -1.8, "asymmetry": 0.0, "isotope": "17O", "quadrupole_coupling_size_MHz": 1.11, "highest_NQR_line_MHz": 0.334}}}, "structure": {"cell": {"a": 4.512, "c": 4.049}, "sites": [["Zr", "2e", 0, 0.5, 0.5], ["Ti", "1a", 0, 0, 0], ["Ag", "1c", 0.5, 0.5, 0], ["O", "1b", 0, 0, 0.5]], "relaxed_in": "r²SCAN", "starting_structure": "a calculated one from the Alexandria database"}, "ground_state": {"method": "r²SCAN", "program": "dft", "energy_above_hull_meV_per_atom": 103, "magnetic_order": "antiferromagnetic"}, "notes_on_the_results": {"notes": ["At Zr, Ag and O, a coarser mesh of k-points may change the gradient by up to a quarter, or by 0.04 × 10²¹ V/m² where it is small."]}, "run_times": {"this_property": ["r²SCAN single point with electric field gradients, 2 runs (10 atoms, spin-polarised): 26 s (1,152 k-points) and 33 s (2,268 k-points) on 16 vCPUs (Intel Xeon)."]}}